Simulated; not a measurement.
{"formula": "Rb3CePu2O9", "space_group": "Cm", "property": "relaxed structure and formation energy", "method": {"name": "r²SCAN", "program": "dft", "known_error": "On compounds of Pa to Cm in our tests, with or without rVV10, it missed over 50 measured formation enthalpies by 0.07 to 0.08 eV per atom and 147 volumes by 2.2% on average."}, "notes": ["A learned potential took the relaxation's first steps, and DFT finished it. No distortion of lower symmetry was looked for, except any that an order of spins or orbitals brings, so the crystal may be unstable against one.", "The values with spin–orbit coupling rest on a further run, with no atom moved and the spins started along c. All the others leave it out. With Pa to Cm we haven't tested the coupling's effect on the formation energy against measurement, and it can differ much between functionals and between programs.", "The hull is built from a list of measured and predicted phases of these elements, in the same method. Most of those were relaxed by a learned potential and then loosely by DFT, which in a few left the potential's cell as it was.", "In our tests the cohesive energies of Th to Cm missed by up to 1 eV per atom.", "The density takes Pu's mass number as 244.", "A label such as Rb1 counts that element's sites, in the structure's order.", "The formation energy is relative to bcc Rb, fcc Ce, distorted δ-Pu (not its usual form, antiferromagnetic in r²SCAN, unlike the real metal) and O₂ molecules.", "Our list of phases has no other structure of this formula, so none was compared.", "A partly filled 5f shell has several states in r²SCAN, and a calculation can end in one that is up to 0.1 eV per atom above the lowest, with another gap and another ranking of the magnetic orders. An order of the 5f electrons can distort a crystal far more here than it really does: in our tests it strained a cubic one by 3.5%.", "The moments on plutonium are the spins alone, without the orbital moment, which opposes the spin and is usually as large or larger. The real moments on plutonium, and their order, may be quite different, or they may vanish.", "Plutonium has no stable isotope, so this crystal is radioactive.", "With spin–orbit coupling a gap in r²SCAN is usually too narrow, so it needn't be nearer the real one than the gap without.", "r²SCAN can choose the wrong magnetic order, or give one to a crystal that really has none."], "caution": "Some of these results are doubtful; see the notes after them.", "values": {"formation_energy_eV_per_atom": -2.774, "energy_above_hull_meV_per_atom": 51, "cohesive_energy_eV_per_atom": 5.32, "band_gap_eV": 0.68, "gap_is_direct": false, "least_direct_gap_eV": 0.72, "density_g_per_cm3": 6.87, "volume_Å3_per_atom": 16.58, "magnetic_order": "ferromagnetic", "kind_of_order_is_decided_in_this_method": false, "net_moment_μB_per_formula_unit": 5.0, "formation_energy_with_spin_orbit_eV_per_atom": -2.827, "band_gap_with_spin_orbit_eV": 0.55, "dimensions_of_bonding": 3, "is_polar": true, "nearest_neighbours_Å": {"Pu–O": 1.92, "Ce–O": 2.12, "Rb–O": 3.0}, "neighbours": {"Rb1, Rb2 and Rb3": "12 O at 3.00 to 3.18 Å [RbO₁₂ cuboctahedron]", "Ce": "6 O (3 at 2.12, 2 at 2.42 and 1 at 2.52 Å) [CeO₆ octahedron, uneven bonds, angles 86 to 96°]", "Pu1": "6 O (4 at 1.99, 1 at 2.19 and 1 at 2.42 Å) [PuO₆ octahedron, uneven bonds]", "Pu2": "6 O (2 at 1.92 to 1.94 and 4 at 2.20 to 2.35 Å, the nearest two 179° apart) [PuO₆ octahedron, uneven bonds]", "O1 and O4": "1 Ce at 2.12 Å, 1 Pu at 2.19 to 2.20 Å and 4 Rb at 3.00 to 3.15 Å", "O2 and O5": "2 Pu (1 at 1.94 to 1.99 and 1 at 2.35 to 2.42 Å) (176 to 177° apart) and 4 Rb at 3.03 to 3.18 Å", "O3 and O6": "1 Pu at 1.92 to 1.99 Å, 1 Ce at 2.42 to 2.52 Å and 4 Rb at 3.03 to 3.15 Å"}, "shortest_distances_of_other_pairs_Å": {"Rb–Ce": 3.7, "Rb–Pu": 3.75}, "lowest_mixture_of_other_formulas": [{"formula": "Rb2PuO4", "space_group": "I4/mmm", "share_of_atoms": 0.7, "formation_energy_eV_per_atom": -2.46, "structure_is_from": "the Materials Project"}, {"formula": "CePuO4", "space_group": "R-3m", "share_of_atoms": 0.2, "formation_energy_eV_per_atom": -3.654, "structure_is_from": "Alexandria"}, {"formula": "CeO2", "space_group": "Fm-3m", "share_of_atoms": 0.1, "formation_energy_eV_per_atom": -3.718, "structure_is_from": "the Materials Project"}], "energy_above_that_mixture_meV_per_atom": 51}, "structure": {"cell": {"a": 10.699, "b": 6.157, "c": 7.549, "beta": 90.11}, "sites": [["Rb", "2a", 0, 0, 0], ["Rb", "2a", 0.3322, 0, 0.6638], ["Rb", "2a", 0.6651, 0, 0.335], ["Ce", "2a", 0.0062, 0, 0.5011], ["Pu", "2a", 0.3311, 0, 0.1653], ["Pu", "2a", 0.6644, 0, 0.8342], ["O", "2a", 0.1612, 0, 0.3257], ["O", "2a", 0.5206, 0, 0.9897], ["O", "2a", 0.8084, 0, 0.6819], ["O", "4b", 0.0753, 0.2503, 0.6678], ["O", "4b", 0.26, 0.2309, 0.0096], ["O", "4b", 0.405, 0.231, 0.3169]], "relaxed_in": "r²SCAN", "before_relaxation": {"source": "a calculated one from the Alexandria database", "space_group": "P-3m1", "cell": {"a": 6.143, "c": 7.533}, "sites": [["Rb", "1a", 0, 0, 0], ["Rb", "2d", "1/3", "2/3", 0.336], ["Ce", "1b", 0, 0, 0.5], ["Pu", "2d", "1/3", "2/3", 0.8375], ["O", "3e", 0.5, 0, 0], ["O", "6i", 0.1735, 0.8265, 0.6767]]}}, "notes_on_the_results": {"notes": ["Opposed spins lay about as low or lower in the rougher runs, and that order may not have been relaxed in the structure by which parallel spins then gained, so the kind of order isn't decided.", "The crystal's relaxation began in space group P-3m1 with 15 atoms in the primitive cell, and didn't keep that symmetry.", "Through its 6 O, Ce shares corners with 6 Pu. Through its 6 O, each Pu shares corners with 3 Ce and 3 Pu (Pu–O–Pu 176 to 177°). That count leaves out Rb.", "The starting structure's symmetry leaves electrons in a partly filled degenerate level, so strains that split it were tried too, and led to this state.", "Spin–orbit coupling, which the search of orders leaves out, splits an f shell's levels by itself, so the real crystal may gain nothing by distorting.", "The band gap is indirect, from a point near k = (0.21, 0.53, 0.43) to the zone-boundary point k = (0, 0, 0.5). Both edges of the gap belong to the majority spin. The least direct gap within one spin lies at a point near k = (0.02, 0.45, −0.49). r²SCAN puts the filled 5f levels of plutonium too high and the empty ones too low, so the real gap may be much wider than r²SCAN's, as it was by 1.5 to 2 eV in our tests of three dioxides. Here k is in the reciprocal axes of the conventional cell.", "Spin–orbit coupling changes the gap by at most a third, and on average narrows the direct gaps by under a third of the least one, so the bands are taken not to be inverted by it."]}, "run_times": {"relaxation_and_ground_state": ["The learned potential PET-OMat, first guess at the structure, which DFT may not use (15 atoms): 10 s on 4 vCPUs (AMD EPYC).", "r²SCAN single point, 14 runs (15 atoms): from 42 s (100 k-points, light settings) to 4.9 min (4×4×4 k-mesh, spin-polarised, light settings) on 4 vCPUs (Intel Xeon), summing to 31 min.", "r²SCAN single point, 36 runs (spin-polarised): from 12 s (30 atoms, 50 k-points, light settings) to 12 min (30 atoms, 30 k-points, light settings) on 16 vCPUs, summing to 92 min.", "r²SCAN single point, 2 runs (60 atoms, 48 k-points, spin-polarised, light settings): 8.8 to 13 min each on 32 vCPUs (Intel Xeon).", "r²SCAN relaxation, 7 runs (spin-polarised): from 3.5 min (15 atoms, 144 k-points, 6 steps) to 13 min (15 atoms, 144 k-points, 11 steps) on 16 vCPUs, summing to 59 min.", "r²SCAN single point with band energies, 3 runs (15 atoms, spin-polarised): from 34 s (48 k-points, bands at 21 k-points) to 4.0 min (144 k-points, bands at 46 k-points) on 16 vCPUs, summing to 7.8 min.", "r²SCAN+SOC single point with band energies, 2 runs (15 atoms, 48 k-points): 2.5 min (bands at 21 k-points) and 29 min (with a search for the band edges over many further k-points) on 16 vCPUs.", "Together these used 65 vCPU-hours."]}}